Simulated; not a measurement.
{"formula": "Rb4Au3Cd", "space_group": "Pmm2", "property": "Mössbauer parameters", "of": {"nucleus": "197Au"}, "method": {"name": "r²SCAN", "program": "dft", "known_error": "Those of linear gold(I) were 11 to 38% too small, and those of square-planar gold(III) up to 1.9 mm/s off, most of all where the measured one is near zero."}, "notes": ["Spin–orbit coupling is left out, which can move the gradients at and beside Au. In our tests it moved some heavy elements' by next to nothing, and Bi's in Bi₂Se₃ by over half.", "The line was fitted to shifts from −1.47 to +2.45 mm/s, so one outside that range may be further off."], "values": {"sites": {"Au1": {"isomer_shift_mm_per_s": null, "quadrupole_splitting_mm_per_s": 1.97, "Vzz_1e21_V_per_m2": 18.0, "asymmetry": 0.45, "Vzz_axis": "along b"}, "Au2": {"isomer_shift_mm_per_s": null, "quadrupole_splitting_mm_per_s": -1.19, "Vzz_1e21_V_per_m2": -10.4, "asymmetry": 0.69, "Vzz_axis": "along a"}, "Au3": {"isomer_shift_mm_per_s": null, "quadrupole_splitting_mm_per_s": 2.03, "Vzz_1e21_V_per_m2": 18.3, "asymmetry": 0.53, "Vzz_axis": "along b"}}}, "structure": {"cell": {"a": 4.872, "b": 4.937, "c": 12.728}, "sites": [["Rb", "1a", 0, 0, 0], ["Rb", "1b", 0, 0.5, 0.4832], ["Rb", "1c", 0.5, 0, 0.6875], ["Rb", "1d", 0.5, 0.5, 0.22], ["Au", "1a", 0, 0, 0.2856], ["Au", "1b", 0, 0.5, 0.7894], ["Au", "1c", 0.5, 0, 0.4114], ["Cd", "1d", 0.5, 0.5, 0.8968]], "relaxed_in": "r²SCAN", "starting_structure": "a calculated one from the Alexandria database"}, "ground_state": {"method": "r²SCAN", "program": "dft", "energy_above_hull_meV_per_atom": 7, "magnetic_order": "none"}, "notes_on_the_results": {"notes": ["The parameters are for atoms at rest. Velocities are for the γ ray of 77.3 keV. The splitting has the sign of eQVzz, for the ground level's tabulated quadrupole moment Q of +547 mb (Stone, IAEA, INDC(NDS)-0833, 2021). A site's number counts its element's sites in the structure's order.", "At Au1 the isomer shift comes out as +6.65 mm/s.", "At Au2 the isomer shift comes out as +6.50 mm/s.", "At Au3 the isomer shift comes out as +6.74 mm/s.", "By Löwdin's projections in the DFT code, Au1's d orbitals hold 9.92 electrons, and dxy + dx²−y² − (dxz + dyz)/2 − dz² is −0.01, with z along the axis of Vzz; Au2's d orbitals hold 9.91 electrons, and dxy + dx²−y² − (dxz + dyz)/2 − dz² is +0.03, with z along the axis of Vzz; Au3's d orbitals hold 9.92 electrons, and dxy + dx²−y² − (dxz + dyz)/2 − dz² is −0.01, with z along the axis of Vzz. These counts move charge from anions to cations, so they compare only between sites with like neighbours, and to about 0.03 electron. A positive imbalance makes Vzz more positive, but uneven p orbitals, which aren't counted, often outweigh it.", "The isomer shift is against a source in Pt, from the density at the nucleus by a straight line that is fitted to the measured shifts of 12 sites. It misses those by nearly a fifth of their range, so the shift isn't given as a value."]}, "run_times": {"this_property": ["r²SCAN single point with electric field gradients (8 atoms, 1,300 k-points): 4.5 min on 4 vCPUs (Intel Xeon).", "r²SCAN single point with electric field gradients on a coarser k-mesh as a check (8 atoms, 648 k-points): 59 s on 4 vCPUs (Intel Xeon).", "r²SCAN single point (8 atoms, 288 k-points): 72 s on 4 vCPUs (Intel Xeon).", "Together these used 27 vCPU-minutes."]}}